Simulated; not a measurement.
{"compound": "Ti(C13H14)(OMe)(Me)", "formula": "C15H20OTi", "g_per_mol": 264.2, "ligands_with_charges_guessed_from_their_bond_lengths": {"C13H14": "CC(C)(c1ccc[cH-]1)c1ccc[cH-]1, bound by 10 C in the start", "OMe": "C[O-], bound by 1 O in the start", "Me": "[CH3-], bound by 1 C in the start"}, "crystal": "This packing is hypothetical. The start is the measured structure of Zr(C13H14)(OMe)(Me) (at 100 K, Black et al., 2008, doi:10.1039/b807205a; COD 7202225), with its Zr replaced by Ti. A real crystal of the compound, if there is one, may pack or join in another way, which would probably make it less volatile. As it's used here, it's in P2_1/c and is made of molecules, with 4 C15H20OTi in a primitive cell.", "method": "Plane-wave PAW DFT in VASP 6.6.1, at 520 eV, without spin–orbit coupling. rev-vdW-DF2 relaxed the crystal, with its cell and in its starting symmetry unless a mode at Γ proved clearly unstable, and the free molecule. r²SCAN-D4, r²SCAN+rVV10 and, in all but the dearest crystals, PBE0-D4 are single points on those structures. The compound is taken to stay this crystal and to evaporate whole: melting, other crystal forms, the loss of a ligand and decomposition weren't calculated, so a value doesn't show that it can be sublimed. Each molecule is in a cube that keeps it over 9 Å from its images, with a dipole correction. The crystal's k-mesh is 2×2×2 for its energies, in a primitive cell of 7.5×12.0×14.2 Å, and repeats over at least 10.5 Å for its relaxation. PBE0's exact exchange is cut off at 7 Å in both phases. No larger or smaller molecule was tried in the vapour. Its vibrations weren't calculated, so it has no vapour pressure, and the crystal's stability is untested.", "known_errors": ["In a check against measurements, rev-vdW-DF2 met our marks for enthalpies and temperatures, but missed our mark for changes between like compounds. They're mostly halides, carbonyls, cyclopentadienyls and β-diketonates, with no amide or alkoxide. Some vibrations, single points and gases' shapes were redone after its first scores.", "On 69 measured crystals the enthalpy's mean error was 13% in rev-vdW-DF2, 13% in r²SCAN-D4, 19% in r²SCAN+rVV10 and 11% in PBE0-D4, with biases of +8%, +3%, +17% and +3%. Part of that is the measurements', as two of one compound differ by 13% on average, in the 39 that have several. In rev-vdW-DF2 the change between 92 like pairs was off by 14 kJ/mol (81% of its mean size), with the right sign in 40 of the 53 changes of 10 kJ/mol or more.", "On 29, the kelvins at which a measured pressure is reached were off by 8%, 12%, 8% and 12%, in that order of methods, and the pressures by a mean 1.0, 1.6, 1.0 and 1.7 powers of ten. For the 16 metal-organics, hypothetical packings included, log10 of the calculated pressure over the measured one averaged +1.2, +1.9, +0.1 and +2.4, and 9 M(acac)3's entropies of sublimation were 12 to 20% too high, which r²SCAN+rVV10's high enthalpies offset.", "Hypothetical packings were off by 24% in 25 enthalpies and 15% in 6 temperatures, in rev-vdW-DF2. The worst temperature, ZrBr4's, was off by -44%.", "A second DFT program, our DFT code, repeated 44 early crystals' static energies on the same structures. It differed by a mean 1.5% in r²SCAN+rVV10, but was always lower in rev-vdW-DF2: by 4 to 7% for compounds with carbon, and by up to 18% for halides.", "In small crystals, 680 eV (six tested) or finer grids (five) moved the static energies by 0.6% at most. Another 3 Å on the least vacuum and the mesh's least repeat (eleven) moved them by up to 0.3%, or 2% in SbI3. A larger cell for the vibrations moved six crystals' entropies by up to 1.6%, and their lowest optical modes by up to 7%, but in 39 whose first cell had forces of over 0.04 eV/Å it moved the entropy by up to 6%, and in 17 of those a low mode by 10 to 58%. ", "For a random 30 early molecules of over 35 atoms, a longer search of the gas's shapes, from another seed, gained at most 0.6 kJ/mol (0.3% of the static energy). "], "spin": {"net_unpaired_electrons": "0", "about": "No other spin of the crystal's own molecule was calculated."}, "sublimation": [{"change": "Ti(C13H14)(OMe)(Me), crystal → Ti(C13H14)(OMe)(Me), gas", "static_energy_kJ_per_mol": {"rev-vdW-DF2": 112.6, "r²SCAN-D4": 99.8, "r²SCAN+rVV10": 118.1, "PBE0-D4": 94.2, "range": "23.9 kJ/mol, 23% of their mean size"}, "enthalpy_at_298_K_kJ_per_mol_guessed_as_2RT_less": {"rev-vdW-DF2": 107.6, "r²SCAN-D4": 94.9, "r²SCAN+rVV10": 113.1, "PBE0-D4": 89.2, "range": "23.9 kJ/mol, 24% of their mean size"}}], "parts_of_the_first_static_energy_kJ_per_mol": {"parting_the_rigid_molecules_in_rev-vdW-DF2": 116.7, "their_relaxing_in_the_gas_in_rev-vdW-DF2": -4.1, "the_D4_term_of_r²SCAN-D4": 62.3, "the_D4_term_of_PBE0-D4": 100.3}, "in_rev-vdW-DF2": {"mean_bonds_Å": {"relaxed_crystal": {"Ti–O": 1.844, "Ti–C": 2.39}, "gas": {"Ti–O": 1.838, "Ti–C": 2.393}}, "crystal": {"density_g_per_cm3": 1.382, "short_contacts_between_molecules_Å": {"C···H": 2.67, "O···H": 2.42, "H···H": 2.14}, "space_group": "P2_1/c", "hall_symbol": "-P 2ybc", "cell_Å_and_degrees": [7.491, 14.187, 14.028, 90.0, 121.577, 90.0], "fractional_sites": "Ti 0.6157 0.7178 0.4544; O 0.5758 0.6323 0.3458; C 0.6440 0.5459 0.3271; C 0.1432 0.8785 0.5741; C 0.9732 0.9360 0.6757; C 0.9546 0.8661 0.5878; C 0.3397 0.6817 0.4603; C 0.3886 0.8556 0.3557; C 0.4883 0.8293 0.2981; C 0.7655 0.6358 0.6361; C 0.8724 0.6040 0.5844; C 0.5461 0.8833 0.4661; C 0.7078 0.8387 0.3727; C 0.8006 0.7345 0.6546; C 0.9719 0.6829 0.5688; C 0.7452 0.8743 0.4769; C 0.9327 0.7641 0.6153; H 0.8102 0.5503 0.3513; H 0.5495 0.5269 0.2376; H 0.6298 0.4879 0.3756; H 0.1328 0.8343 0.5069; H 0.1563 0.9526 0.5547; H 0.2877 0.8597 0.6531; H 0.1213 0.9243 0.7557; H 0.8434 0.9300 0.6907; H 0.9733 0.0087 0.6481; H 0.3411 0.7165 0.5307; H 0.1950 0.7009 0.3816; H 0.3423 0.6046 0.4720; H 0.2203 0.8550 0.3215; H 0.4110 0.8019 0.2132; H 0.6716 0.5929 0.6578; H 0.8733 0.5320 0.5578; H 0.5177 0.9051 0.5315; H 0.8276 0.8200 0.3542; H 0.7323 0.7800 0.6898; H 0.0596 0.6812 0.5267"}, "gas": {"Ti(C13H14)(OMe)(Me)": {"search": "The learned potential OrbMol-v2 relaxed 16 shaken starts, with any groups turned, and no other isomer tried. DFT relaxed the shape that it has in the crystal's start, and the potential's lowest. They ended within 0.3 kJ/mol.", "ligand_atoms_at_bonding_distance": "Ti has 11 C and 1 O", "dipole_D": 1.5, "structure_Å": "Ti -0.017 -0.608 0.486; O -1.167 -1.761 1.338; C -1.835 -1.978 2.552; C -0.845 2.398 -2.272; C 1.626 2.293 -1.927; C 0.283 1.679 -1.524; C 1.769 -1.439 1.415; C 0.465 1.110 2.190; C -0.927 1.103 1.990; C 0.825 -2.037 -1.370; C -0.574 -1.982 -1.490; C 1.086 1.464 0.959; C -1.177 1.431 0.630; C 1.337 -0.716 -1.519; C -0.943 -0.625 -1.682; C 0.073 1.697 -0.010; C 0.250 0.167 -1.744; H -1.257 -1.592 3.414; H -1.995 -3.061 2.701; H -2.825 -1.484 2.547; H -1.837 1.997 -2.024; H -0.843 3.470 -2.021; H -0.703 2.293 -3.358; H 2.476 1.813 -1.422; H 1.644 3.364 -1.672; H 1.778 2.190 -3.012; H 1.816 -2.508 1.157; H 2.721 -0.965 1.129; H 1.651 -1.351 2.508; H 0.984 0.869 3.114; H -1.681 0.853 2.732; H 1.418 -2.927 -1.178; H -1.262 -2.814 -1.369; H 2.158 1.516 0.791; H -2.159 1.477 0.164; H 2.384 -0.438 -1.434; H -1.962 -0.257 -1.778"}}}, "run_times": ["r²SCAN single point on a molecule, to choose its spin, in VASP (37 atoms): 121 s on 16 vCPUs (AMD EPYC).", "rev-vdW-DF2 relaxation of a crystal and its cell in VASP (148 atoms): 2,808 s on 16 vCPUs (AMD EPYC).", "single points on a crystal, up to r²SCAN+rVV10, in VASP (148 atoms): 616 s on 16 vCPUs (AMD EPYC).", "single points on a crystal, up to PBE0, in VASP (148 atoms): 3,841 s on 32 vCPUs (AMD EPYC).", "rev-vdW-DF2 single point on a molecule in its crystal's shape, in VASP (37 atoms): 101 s on 16 vCPUs (AMD EPYC).", "a search of a molecule's shapes, with the learned potential OrbMol-v2 (37 atoms): 131 s on 8 vCPUs (AMD EPYC).", "rev-vdW-DF2 relaxation of a molecule in VASP, 2 runs (37 atoms): 1,678 to 2,701 s each on 16 vCPUs (AMD EPYC).", "single points on a molecule, up to r²SCAN+rVV10, in VASP (37 atoms): 413 s on 16 vCPUs (AMD EPYC).", "single points on a molecule, up to PBE0, in VASP (37 atoms): 209 s on 16 vCPUs (AMD EPYC)."]}